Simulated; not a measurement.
{"formula": "RhAsS", "space_group": "Pca2_1", "property": "lattice thermal conductivity", "of": {"temperature_K": 600}, "method": {"name": "the phonons' Boltzmann equation with three-phonon, four-phonon and isotope scattering, and wave-like tunnelling between branches, on forces from r²SCAN", "program": "The DFT code, phono3py 4.13 and FourPhonon 1.3, with our own scripts for the force constants", "known_error": "In our test of r²SCAN near 300 K on 44 crystals that are bonded in three dimensions, it lay typically 13% above single crystals' measured values and 50% above polycrystals', and one in ten was off by a factor of 2."}, "notes": ["The conductivity is a mean over directions, for the perfect lattice as it is at 0 K, whether or not that survives to this temperature.", "The force constants were fitted to the forces in 118 randomly displaced supercells, with Born charges found by perturbation theory with r²SCAN.", "The strongest bonds set the cubic forces' share, which says little of a loosely held atom.", "The carriers' medians are weighted by the heat that each mode carries, and that of the free path needn't be the product of the other two. These medians follow whichever modes still carry the heat, so more scattering can raise them.", "Branches are counted from the lowest at each wavevector.", "The phonons' mesh has 729 wavevectors, and a listed mode's share of the heat is that of all its equivalent wavevectors together. The modes nearest Γ also stand for the longer waves that the mesh misses, so their shares, and those of the lowest frequencies, depend on the mesh.", "Tunnelling between branches is in the conductivity, and is left out of the shares of the heat and of the medians.", "The grains' walls are taken to scatter every phonon. The values by axis within one grain include tunnelling.", "The crystal is taken as perfectly ordered, and any mixing of its elements on one kind of site, as in a solid solution, would usually lower the conductivity, and greatly if their masses differ widely.", "Wavevectors q are in the reciprocal axes of the conventional cell.", "The remaining notes are on the crystal's structure and ground state.", "The gap in r²SCAN is typically 20 to 30% too narrow, by our tests."], "values": {"conductivity_W_per_m_K": 13, "conductivity_by_axis_W_per_m_K": {"a": 13, "b": 12, "c": 14}, "isotopically_pure_conductivity_W_per_m_K": 13, "conductivity_in_100_nm_grains_W_per_m_K": 8.1, "conductivity_by_axis_within_one_100_nm_grain_W_per_m_K": {"a": 8.1, "b": 7.1, "c": 9.1}, "frequency_below_which_heat_is_carried_in_100_nm_grains_cm-1": {"50%": 99, "90%": 176}, "percent_of_heat_by_the_lowest_three_branches_in_100_nm_grains": 73, "lattice_thermal_diffusivity_mm2_per_s": 5.3, "isochoric_heat_capacity_MJ_per_m3_K": 2.45, "heat_carriers": {"median_free_path_nm": 60, "median_speed_km_per_s": 3.4, "median_lifetime_ps": 16, "percent_of_heat_capacity_that_carries_half_the_heat": 1.8}, "frequency_below_which_heat_is_carried_cm-1": {"50%": 89, "90%": 155}, "percent_of_heat_by_frequency_cm-1": {"0 to 60": 27, "60 to 80": 15, "80 to 100": 22, "100 to 120": 14, "120 to 140": 8, "140 to 160": 4, "160 to 180": 3, "180 to 200": 2, "over 200": 4}, "percent_of_heat_by_branch": {"1": 32, "2": 26, "3": 24, "4": 5, "5": 3, "6": 1, "7 to 36": 9}, "modes_that_carry_the_most_heat": [{"branch": 3, "at": "q = (1/9, 1/9, 1/9)", "equivalent_wavevectors": 8, "frequency_cm-1": 66, "speed_km_per_s": 5.7, "lifetime_ps": 20, "percent_of_heat": 1.7}, {"branch": 3, "at": "q = (1/9, 0, 0)", "equivalent_wavevectors": 2, "frequency_cm-1": 44, "speed_km_per_s": 6.7, "lifetime_ps": 42, "percent_of_heat": 1.6}, {"branch": 3, "at": "q = (0, 0, 1/9)", "equivalent_wavevectors": 2, "frequency_cm-1": 44, "speed_km_per_s": 6.7, "lifetime_ps": 40, "percent_of_heat": 1.5}, {"branch": 3, "at": "q = (1/9, 0, 1/9)", "equivalent_wavevectors": 4, "frequency_cm-1": 56, "speed_km_per_s": 6.0, "lifetime_ps": 29, "percent_of_heat": 1.5}, {"branch": 3, "at": "q = (0, 1/9, 0)", "equivalent_wavevectors": 2, "frequency_cm-1": 43, "speed_km_per_s": 6.7, "lifetime_ps": 36, "percent_of_heat": 1.3}, {"branch": 3, "at": "q = (1/9, 1/9, 0)", "equivalent_wavevectors": 4, "frequency_cm-1": 56, "speed_km_per_s": 6.0, "lifetime_ps": 24, "percent_of_heat": 1.2}, {"branch": 3, "at": "q = (0, 1/9, 1/9)", "equivalent_wavevectors": 4, "frequency_cm-1": 56, "speed_km_per_s": 6.0, "lifetime_ps": 24, "percent_of_heat": 1.2}, {"branch": 2, "at": "q = (1/9, 1/9, 1/9)", "equivalent_wavevectors": 8, "frequency_cm-1": 45, "speed_km_per_s": 4.0, "lifetime_ps": 30, "percent_of_heat": 1.2}], "heat_capacity_weighted_anharmonic_linewidth_percent_of_frequency": 0.63, "cubic_forces_at_classical_thermal_displacements_percent_of_harmonic": 15, "four_phonon_percent_of_heat_carrying_phonons_scattering": 4, "tunnelling_percent_of_conductivity": 1}, "structure": {"cell": {"a": 5.808, "b": 5.818, "c": 5.8}, "sites": [["Rh", "4a", 0.0001, 0.2469, 0], ["As", "4a", 0.1145, 0.6339, 0.1146], ["S", "4a", 0.1133, 0.1366, 0.3875]], "relaxed_in": "r²SCAN", "starting_structure": "a calculated one from the Open Quantum Materials Database"}, "ground_state": {"method": "r²SCAN", "program": "dft", "energy_above_hull_meV_per_atom": 0, "magnetic_order": "none"}, "notes_on_the_results": {"notes": ["The conductivity would be 6% higher without four-phonon scattering, and unchanged in the relaxation-time approximation.", "Our own correction for the longest sound waves, which phono3py's mesh samples poorly, gives 8% of the conductivity.", "By the fitted force constants, the lowest optical mode at Γ is 145 cm⁻¹, moving the atoms mostly along a, with 52% of its kinetic energy on Rh and 39% on As; and the lowest mode of the waves that double the cell, at q = (0, 1/2, 0), is 88 cm⁻¹, moving the atoms mostly along c, with 47% of its kinetic energy on As and 45% on Rh. A mode can be low because its atoms are heavy, so these shares needn't show which atom is held most loosely.", "A separate calculation of its harmonic spectrum, by frozen waves, found no imaginary mode at its own wavevectors."]}, "run_times": {"this_property": ["Drawing of randomly displaced supercells: 2 s on 4 vCPUs (AMD EPYC).", "r²SCAN single point, 82 runs: from 8 s (48 atoms, 2×2×2 k-mesh) to 38 s (60 atoms, 9 k-points) on 16 vCPUs, summing to 21 min.", "r²SCAN single point, 40 runs: from 20 s (36 atoms, 9 k-points) to 36 s (36 atoms, 12 k-points) on 4 vCPUs (AMD EPYC), summing to 20 min.", "r²SCAN DFPT permittivity and Born charges with their ground state (12 atoms, 96 k-points, further k-points of its own for the field's response): 44 s on 16 vCPUs (AMD EPYC).", "phono3py and FourPhonon, phonon Boltzmann transport with three-phonon scattering and randomly sampled four-phonon processes, after a fit of force constants to given forces (12 atoms, 729 three-phonon q-points): 4.6 min on 16 vCPUs (AMD EPYC).", "Together these used 8.5 vCPU-hours."]}}